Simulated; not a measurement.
{"material": "amorphous BeO on SiGe", "family": "amorphous insulators on silicon, germanium and other cubic channels", "design": {"channel": "SiGe", "host": "Be", "guest": null, "share": 0.4, "nitrogen": 0}, "what": "one periodic stack of amorphous BeO and SiGe(001), with two interfaces", "formula": "Be88Ge44O104Si44", "method": "A stack is periodic, with two abrupt interfaces on SiGe(001), and has no native oxide, interlayer, hydrogen or fixed charge. The insulator has just enough extra anions to take the electrons of the faces' cut bonds. The channel is an unstrained, ordered cell of eight atoms, and not a random alloy. The insulator was melted and quenched between the faces by the learned potential PET-MAD, with every mass set to 25 u, under restraints that keep the channel whole, its back bonds free of anions, the anions apart and the film unpolarised. Then r²SCAN relaxed it for up to about eight steps at one k-point, with the channel's inner planes held, and lined up the two sides by the potentials at their atoms. The insulator's edges are medians over 6 cells of the glass alone, which PET-MAD quenched and r²SCAN relaxed. They are from PBE0 with 1/ε∞ of exact exchange, in one snapshot of PET-MAD's zero-point and 300 K vibrations. The channel's edges are HSE06's at r²SCAN's lattice, with the valence edge raised as spin–orbit coupling raises r²SCAN's. The code is our DFT code, but for the channel's lattice and spin–orbit shift and the glass's ε∞, which are VASP's.", "check_against_measurements": {"summary": "This method failed its check, against internal photoemission from one group on 12 channels and photoemission from seven groups on silicon. Between channels, a change in the insulator's conduction edge over the channel's valence edge was 0.68 eV off (root mean square), where 0.5 was allowed and predicting no change gives 0.70. A change of insulator was 0.69 eV off for electrons, against 0.64, and 0.87 for holes, against 0.92. Without silica, both were about twice as far off as predicting no change. Against internal photoemission, the conduction edges of insulators other than silica lay 0.5 eV too low on silicon, on average, and 0.5 eV too high on germanium. Barriers for holes were 0.7 eV too high on average, and Al₂O₃'s and HfO₂'s on silicon 0.9 to 2.3 eV too high. Nine of the alloy channels weren't compared, SiGe among them. The channel's gap, which the barrier for electrons subtracts, is unchecked, as are the density, the permittivity and the bonds.", "properties": {}}, "caveats": ["The potential feels no long-range field, and it sets where the ions near the interface end up, and so the interface's dipole. Melting eight pairs again in r²SCAN moved their mean barriers by up to 0.7 eV, and the standard errors leave that out.", "A stack has a gap if r²SCAN gives it over 0.3 eV at its one k-point. The others are averaged in, and the mean is unsound if they are the majority.", "By our own rule, a cell is partly crystallised if its cations' strongest Bragg peak is over half a perfect crystal's. Glassy ones have 0.15 to 0.4 of it, and some lie between.", "The hybrid's gaps of these glasses can miss those of real films by about 2 eV either way. Silica's is 9.9 eV against a measured 8.9 (Afanas'ev and Stesmans, 2000)."], "this_stack": {"electron_barrier_ev": 3.136, "hole_barrier_ev": 4.319, "r2scan_gap_at_one_k_point_ev": 1.118}, "mean_of_all_stacks": {"electron_barrier_ev": 3.646, "hole_barrier_ev": 3.808, "percent_with_a_gap": 80.0}, "partly_crystallised": false, "strongest_bragg_peak_of_the_cations": 0.185, "mean_atom_of_the_channel_faces": {"bonds_to_insulator_anions": 2.125, "bonds_to_insulator_cations": 0.125, "bonds_along_the_face": 0.0, "share_with_under_four_bonds": 0.0}, "largest_force_left_ev_angstrom": 0.102, "quench_ps": 15.0, "structure_from_learned_potential": {"lattice_angstrom": [[11.106, 0.0, 0.0], [0.0, 11.106, 0.0], [0.0, 0.0, 29.544]], "sites_fractional": [["Si", 0.0401, 0.0384, 0.4791], ["Ge", 0.2496, 0.2544, 0.4664], ["Si", 0.0277, 0.516, 0.4774], ["Ge", 0.236, 0.7462, 0.4654], ["Si", 0.5256, 0.0056, 0.4653], ["Ge", 0.7275, 0.2298, 0.4739], ["Si", 0.5293, 0.5165, 0.4716], ["Ge", 0.73, 0.7326, 0.46], ["Si", 0.1181, 0.3809, 0.4234], ["Ge", 0.3891, 0.1284, 0.4231], ["Si", 0.1133, 0.8882, 0.4253], ["Ge", 0.3837, 0.622, 0.4244], ["Si", 0.6225, 0.3736, 0.4241], ["Ge", 0.8878, 0.1265, 0.4294], ["Si", 0.62, 0.8732, 0.4156], ["Ge", 0.8909, 0.6198, 0.4255], ["Si", 0.0012, 0.2514, 0.3774], ["Ge", 0.2507, 0.0039, 0.3779], ["Si", 0.0034, 0.7522, 0.3773], ["Ge", 0.2476, 0.5017, 0.3769], ["Si", 0.5054, 0.2523, 0.3753], ["Ge", 0.7551, 0.0053, 0.3772], ["Si", 0.4982, 0.7468, 0.3739], ["Ge", 0.7533, 0.4994, 0.378], ["Si", 0.1223, 0.125, 0.3289], ["Ge", 0.3778, 0.375, 0.3289], ["Si", 0.1223, 0.625, 0.3289], ["Ge", 0.3778, 0.875, 0.3289], ["Si", 0.6223, 0.125, 0.3289], ["Ge", 0.8778, 0.375, 0.3289], ["Si", 0.6223, 0.625, 0.3289], ["Ge", 0.8778, 0.875, 0.3289], ["Si", 0.0027, 0.0, 0.2819], ["Ge", 0.2472, 0.25, 0.2819], ["Si", 0.0027, 0.5, 0.2819], ["Ge", 0.2472, 0.75, 0.2819], ["Si", 0.5027, 0.0, 0.2819], ["Ge", 0.7472, 0.25, 0.2819], ["Si", 0.5027, 0.5, 0.2819], ["Ge", 0.7472, 0.75, 0.2819], ["Si", 0.1223, 0.375, 0.2349], ["Ge", 0.3778, 0.125, 0.2349], ["Si", 0.1223, 0.875, 0.2349], ["Ge", 0.3778, 0.625, 0.2349], ["Si", 0.6223, 0.375, 0.2349], ["Ge", 0.8778, 0.125, 0.2349], ["Si", 0.6223, 0.875, 0.2349], ["Ge", 0.8778, 0.625, 0.2349], ["Si", 0.0027, 0.25, 0.188], ["Ge", 0.2472, 0.0, 0.188], ["Si", 0.0027, 0.75, 0.188], ["Ge", 0.2472, 0.5, 0.188], ["Si", 0.5027, 0.25, 0.188], ["Ge", 0.7472, 0.0, 0.188], ["Si", 0.5027, 0.75, 0.188], ["Ge", 0.7472, 0.5, 0.188], ["Si", 0.1223, 0.125, 0.141], ["Ge", 0.3778, 0.375, 0.141], ["Si", 0.1223, 0.625, 0.141], ["Ge", 0.3778, 0.875, 0.141], ["Si", 0.6223, 0.125, 0.141], ["Ge", 0.8778, 0.375, 0.141], ["Si", 0.6223, 0.625, 0.141], ["Ge", 0.8778, 0.875, 0.141], ["Si", 0.004, 0.9992, 0.0943], ["Ge", 0.2593, 0.2403, 0.096], ["Si", 0.0044, 0.5023, 0.0954], ["Ge", 0.2492, 0.7539, 0.0901], ["Si", 0.5077, 0.0016, 0.0903], ["Ge", 0.7395, 0.2578, 0.0917], ["Si", 0.506, 0.5028, 0.0951], ["Ge", 0.7551, 0.7492, 0.0919], ["Si", 0.1398, 0.3797, 0.0567], ["Ge", 0.385, 0.1282, 0.0417], ["Si", 0.1072, 0.8694, 0.0443], ["Ge", 0.4104, 0.6452, 0.0455], ["Si", 0.6014, 0.375, 0.0439], ["Ge", 0.895, 0.146, 0.0497], ["Si", 0.6465, 0.8905, 0.0432], ["Ge", 0.8985, 0.6316, 0.0443], ["Si", 0.0372, 0.2594, 0.0064], ["Ge", 0.2139, 0.0235, 0.0015], ["Si", 0.9874, 0.7534, 0.9796], ["Ge", 0.2807, 0.4939, 0.0128], ["Si", 0.4482, 0.2551, 0.9773], ["Ge", 0.8036, 0.0075, 0.9949], ["Si", 0.5614, 0.7517, 0.9939], ["Ge", 0.7377, 0.5166, 0.0055], ["O", 0.3539, 0.4555, 0.8898], ["Be", 0.1418, 0.2391, 0.883], ["Be", 0.2666, 0.5596, 0.7835], ["Be", 0.4427, 0.0099, 0.5518], ["O", 0.8076, 0.9701, 0.7633], ["O", 0.0318, 0.9647, 0.7022], ["Be", 0.0769, 0.4927, 0.7251], ["Be", 0.1456, 0.9926, 0.7344], ["O", 0.7763, 0.8083, 0.5066], ["O", 0.4232, 0.0962, 0.7213], ["Be", 0.7812, 0.8803, 0.547], ["O", 0.1455, 0.6067, 0.4896], ["O", 0.6341, 0.0943, 0.4851], ["Be", 0.1126, 0.2819, 0.6018], ["O", 0.9908, 0.6881, 0.8423], ["O", 0.3878, 0.9748, 0.8791], ["O", 0.8603, 0.8383, 0.5891], ["O", 0.3964, 0.1599, 0.9396], ["Be", 0.7554, 0.5425, 0.6192], ["Be", 0.9891, 0.0661, 0.6674], ["O", 0.5632, 0.0782, 0.6515], ["Be", 0.5233, 0.953, 0.8888], ["Be", 0.9522, 0.4648, 0.5758], ["Be", 0.3629, 0.1798, 0.8446], ["O", 0.5476, 0.5488, 0.7266], ["O", 0.571, 0.2852, 0.9464], ["O", 0.3943, 0.1766, 0.7929], ["O", 0.7676, 0.6241, 0.8857], ["O", 0.7493, 0.0209, 0.8445], ["Be", 0.0256, 0.3652, 0.9208], ["O", 0.7771, 0.604, 0.7378], ["O", 0.1202, 0.8339, 0.5944], ["O", 0.5865, 0.8586, 0.857], ["Be", 0.6775, 0.4137, 0.8287], ["Be", 0.5023, 0.0915, 0.7643], ["Be", 0.2262, 0.626, 0.5348], ["O", 0.1106, 0.758, 0.9488], ["Be", 0.9487, 0.1139, 0.9059], ["O", 0.5433, 0.8498, 0.6168], ["O", 0.3831, 0.8034, 0.8165], ["Be", 0.897, 0.9278, 0.9177], ["Be", 0.233, 0.4999, 0.623], ["O", 0.3528, 0.1548, 0.6337], ["Be", 0.4835, 0.3208, 0.6827], ["O", 0.0026, 0.3403, 0.8134], ["Be", 0.8335, 0.4551, 0.7069], ["Be", 0.6898, 0.0417, 0.797], ["O", 0.4594, 0.9437, 0.5068], ["Be", 0.922, 0.3471, 0.8561], ["O", 0.9642, 0.0128, 0.6184], ["O", 0.7586, 0.452, 0.9491], ["Be", 0.4759, 0.4969, 0.8825], ["Be", 0.8883, 0.8532, 0.7837], ["O", 0.1605, 0.5999, 0.8801], ["Be", 0.5449, 0.5027, 0.7789], ["O", 0.6952, 0.4639, 0.5783], ["O", 0.1814, 0.1258, 0.744], ["Be", 0.9949, 0.6009, 0.647], ["O", 0.7888, 0.7759, 0.8122], ["Be", 0.6718, 0.5628, 0.7055], ["Be", 0.3201, 0.1492, 0.7491], ["O", 0.5799, 0.3679, 0.7898], ["O", 0.6721, 0.6604, 0.9766], ["O", 0.6299, 0.6174, 0.4823], ["Be", 0.0454, 0.6772, 0.7872], ["Be", 0.2791, 0.7873, 0.7747], ["O", 0.9641, 0.7577, 0.7484], ["O", 0.9627, 0.526, 0.6934], ["O", 0.3491, 0.3223, 0.6984], ["O", 0.2369, 0.9762, 0.9443], ["Be", 0.8523, 0.7218, 0.8557], ["Be", 0.0798, 0.2193, 0.7492], ["O", 0.317, 0.7526, 0.6082], ["O", 0.1178, 0.1504, 0.9845], ["O", 0.3477, 0.5532, 0.6491], ["Be", 0.9173, 0.6187, 0.7367], ["O", 0.9601, 0.76, 0.6565], ["O", 0.0009, 0.993, 0.8927], ["O", 0.9727, 0.4737, 0.524], ["O", 0.4893, 0.4658, 0.5218], ["Be", 0.8434, 0.721, 0.6197], ["O", 0.4901, 0.2235, 0.8609], ["O", 0.6083, 0.4464, 0.8806], ["O", 0.3262, 0.9695, 0.5792], ["O", 0.8152, 0.3367, 0.7384], ["O", 0.9502, 0.4674, 0.8908], ["Be", 0.0906, 0.4233, 0.7917], ["Be", 0.5247, 0.8533, 0.8101], ["O", 0.7945, 0.3369, 0.8316], ["O", 0.5165, 0.6248, 0.5873], ["O", 0.3102, 0.7469, 0.9155], ["Be", 0.4314, 0.6725, 0.8304], ["Be", 0.1437, 0.7187, 0.8483], ["O", 0.7284, 0.4722, 0.6693], ["O", 0.7443, 0.0094, 0.564], ["O", 0.9109, 0.8846, 0.9715], ["Be", 0.6023, 0.8685, 0.7425], ["O", 0.1491, 0.1338, 0.4818], ["Be", 0.5206, 0.1763, 0.9084], ["Be", 0.7272, 0.3291, 0.5764], ["Be", 0.3535, 0.4327, 0.5368], ["O", 0.129, 0.601, 0.63], ["O", 0.8994, 0.5706, 0.6073], ["O", 0.5225, 0.3159, 0.631], ["Be", 0.4189, 0.0612, 0.672], ["O", 0.7242, 0.2438, 0.5346], ["Be", 0.2063, 0.6513, 0.9289], ["Be", 0.4807, 0.6615, 0.7471], ["Be", 0.2486, 0.3917, 0.7221], ["O", 0.5817, 0.7503, 0.7686], ["O", 0.812, 0.8319, 0.8948], ["Be", 0.5745, 0.5189, 0.5639], ["O", 0.1742, 0.8564, 0.8633], ["Be", 0.7081, 0.6716, 0.7828], ["O", 0.0032, 0.0068, 0.5299], ["Be", 0.305, 0.2822, 0.6498], ["Be", 0.6489, 0.3878, 0.9264], ["O", 0.2121, 0.3578, 0.6245], ["O", 0.9927, 0.2366, 0.8906], ["O", 0.2213, 0.5383, 0.9598], ["O", 0.9852, 0.3499, 0.9698], ["O", 0.7145, 0.678, 0.6288], ["Be", 0.9007, 0.2706, 0.632], ["O", 0.118, 0.3541, 0.738], ["Be", 0.3325, 0.8566, 0.7078], ["O", 0.9642, 0.2034, 0.6725], ["Be", 0.228, 0.4683, 0.8651], ["O", 0.9027, 0.6607, 0.9469], ["Be", 0.6433, 0.5866, 0.8646], ["Be", 0.0612, 0.9401, 0.8509], ["O", 0.8243, 0.0636, 0.9318], ["O", 0.5166, 0.8073, 0.947], ["Be", 0.7806, 0.7171, 0.9267], ["Be", 0.2508, 0.8466, 0.5701], ["Be", 0.8408, 0.9789, 0.5977], ["Be", 0.6601, 0.3494, 0.6524], ["Be", 0.0254, 0.5757, 0.8727], ["O", 0.369, 0.7238, 0.7221], ["O", 0.2138, 0.4564, 0.813], ["O", 0.4159, 0.5806, 0.792], ["O", 0.5606, 0.9637, 0.7784], ["O", 0.1445, 0.1447, 0.59], ["Be", 0.0457, 0.0563, 0.5759], ["O", 0.6558, 0.5621, 0.8121], ["Be", 0.5885, 0.9371, 0.6534], ["Be", 0.7538, 0.9903, 0.7163], ["Be", 0.5936, 0.7212, 0.6108], ["Be", 0.1797, 0.7251, 0.6183], ["Be", 0.8809, 0.3076, 0.7882], ["Be", 0.8473, 0.5335, 0.919], ["O", 0.9956, 0.9436, 0.8046], ["Be", 0.2079, 0.8482, 0.9243], ["O", 0.2907, 0.5365, 0.5654], ["O", 0.2896, 0.3284, 0.5159], ["O", 0.7606, 0.2742, 0.6243], ["Be", 0.3158, 0.8759, 0.8566], ["Be", 0.3846, 0.622, 0.6043], ["O", 0.2348, 0.5318, 0.7276], ["O", 0.4988, 0.6397, 0.8759], ["Be", 0.8713, 0.2059, 0.7152], ["O", 0.1634, 0.3672, 0.9031], ["Be", 0.4015, 0.8638, 0.6214], ["Be", 0.3227, 0.6037, 0.6955], ["Be", 0.6528, 0.1591, 0.6786], ["O", 0.2394, 0.8934, 0.7439], ["Be", 0.9234, 0.0427, 0.7804], ["Be", 0.4993, 0.177, 0.6139], ["O", 0.2431, 0.1534, 0.8711], ["Be", 0.726, 0.8767, 0.8518], ["O", 0.9823, 0.3373, 0.5973], ["O", 0.5218, 0.118, 0.5659], ["Be", 0.4447, 0.7331, 0.9133], ["O", 0.9463, 0.1698, 0.7614], ["Be", 0.5273, 0.2437, 0.811], ["Be", 0.6616, 0.2897, 0.7523], ["Be", 0.9889, 0.8279, 0.7021], ["O", 0.7716, 0.1124, 0.6969], ["O", 0.6601, 0.9008, 0.6974], ["O", 0.6301, 0.1641, 0.779], ["O", 0.3522, 0.3697, 0.9766], ["O", 0.376, 0.9261, 0.6675], ["O", 0.2627, 0.761, 0.5249], ["Be", 0.2689, 0.0881, 0.5998], ["Be", 0.7196, 0.0585, 0.8936], ["O", 0.6099, 0.2827, 0.7018], ["Be", 0.3101, 0.0672, 0.9104], ["O", 0.1886, 0.6934, 0.7959], ["Be", 0.6545, 0.1095, 0.5459], ["Be", 0.2759, 0.4202, 0.9316], ["O", 0.0179, 0.5474, 0.7701], ["O", 0.5946, 0.0556, 0.9114], ["Be", 0.9931, 0.8537, 0.6133]]}, "structure_after_r2scan": {"lattice_angstrom": [[11.106, 0.0, 0.0], [0.0, 11.106, 0.0], [0.0, 0.0, 29.544]], "sites_fractional": [["Si", 0.0302, 0.0337, 0.4782], ["Ge", 0.2401, 0.2459, 0.4671], ["Si", 0.02, 0.5117, 0.4754], ["Ge", 0.2292, 0.7443, 0.464], ["Si", 0.5154, 0.0005, 0.4644], ["Ge", 0.7156, 0.2252, 0.4733], ["Si", 0.5237, 0.5191, 0.471], ["Ge", 0.7246, 0.7295, 0.4597], ["Si", 0.1137, 0.3744, 0.4238], ["Ge", 0.3821, 0.1265, 0.423], ["Si", 0.1079, 0.8852, 0.4251], ["Ge", 0.3787, 0.6234, 0.4242], ["Si", 0.616, 0.3725, 0.4245], ["Ge", 0.8798, 0.1261, 0.43], ["Si", 0.615, 0.8688, 0.416], ["Ge", 0.8843, 0.6183, 0.425], ["Si", 0.9972, 0.2483, 0.3769], ["Ge", 0.2468, 0.0003, 0.3773], ["Si", 0.9997, 0.7494, 0.3766], ["Ge", 0.2442, 0.4979, 0.3771], ["Si", 0.501, 0.2498, 0.3751], ["Ge", 0.7508, 0.0018, 0.3773], ["Si", 0.4955, 0.7449, 0.373], ["Ge", 0.7496, 0.4957, 0.3774], ["Si", 0.1223, 0.125, 0.3289], ["Ge", 0.3778, 0.375, 0.3289], ["Si", 0.1223, 0.625, 0.3289], ["Ge", 0.3778, 0.875, 0.3289], ["Si", 0.6223, 0.125, 0.3289], ["Ge", 0.8778, 0.375, 0.3289], ["Si", 0.6223, 0.625, 0.3289], ["Ge", 0.8778, 0.875, 0.3289], ["Si", 0.0027, 0.0, 0.2819], ["Ge", 0.2472, 0.25, 0.2819], ["Si", 0.0027, 0.5, 0.2819], ["Ge", 0.2472, 0.75, 0.2819], ["Si", 0.5027, 0.0, 0.2819], ["Ge", 0.7472, 0.25, 0.2819], ["Si", 0.5027, 0.5, 0.2819], ["Ge", 0.7472, 0.75, 0.2819], ["Si", 0.1223, 0.375, 0.2349], ["Ge", 0.3778, 0.125, 0.2349], ["Si", 0.1223, 0.875, 0.2349], ["Ge", 0.3778, 0.625, 0.2349], ["Si", 0.6223, 0.375, 0.2349], ["Ge", 0.8778, 0.125, 0.2349], ["Si", 0.6223, 0.875, 0.2349], ["Ge", 0.8778, 0.625, 0.2349], ["Si", 0.0027, 0.25, 0.188], ["Ge", 0.2472, 0.0, 0.188], ["Si", 0.0027, 0.75, 0.188], ["Ge", 0.2472, 0.5, 0.188], ["Si", 0.5027, 0.25, 0.188], ["Ge", 0.7472, 0.0, 0.188], ["Si", 0.5027, 0.75, 0.188], ["Ge", 0.7472, 0.5, 0.188], ["Si", 0.1223, 0.125, 0.141], ["Ge", 0.3778, 0.375, 0.141], ["Si", 0.1223, 0.625, 0.141], ["Ge", 0.3778, 0.875, 0.141], ["Si", 0.6223, 0.125, 0.141], ["Ge", 0.8778, 0.375, 0.141], ["Si", 0.6223, 0.625, 0.141], ["Ge", 0.8778, 0.875, 0.141], ["Si", 0.0023, 0.998, 0.0944], ["Ge", 0.258, 0.2407, 0.0961], ["Si", 0.004, 0.5016, 0.0957], ["Ge", 0.2471, 0.7534, 0.0906], ["Si", 0.5055, 0.0015, 0.0907], ["Ge", 0.7374, 0.2563, 0.0919], ["Si", 0.5052, 0.5007, 0.0955], ["Ge", 0.7556, 0.7474, 0.0914], ["Si", 0.1342, 0.376, 0.0563], ["Ge", 0.3753, 0.1192, 0.0417], ["Si", 0.0979, 0.861, 0.0445], ["Ge", 0.4037, 0.6373, 0.0455], ["Si", 0.5914, 0.3655, 0.0443], ["Ge", 0.8873, 0.1391, 0.0491], ["Si", 0.6371, 0.8831, 0.043], ["Ge", 0.8901, 0.6193, 0.0429], ["Si", 0.0296, 0.2536, 0.0072], ["Ge", 0.2017, 0.0155, 0.0032], ["Si", 0.9729, 0.7374, 0.9808], ["Ge", 0.275, 0.4861, 0.0117], ["Si", 0.4333, 0.2419, 0.9784], ["Ge", 0.7958, 0.9935, 0.9965], ["Si", 0.5517, 0.7406, 0.9949], ["Ge", 0.7261, 0.5048, 0.0062], ["O", 0.3346, 0.4392, 0.8872], ["Be", 0.123, 0.2257, 0.8842], ["Be", 0.2437, 0.5476, 0.7819], ["Be", 0.4255, 0.0016, 0.5507], ["O", 0.7847, 0.9558, 0.7631], ["O", 0.012, 0.9525, 0.7015], ["Be", 0.0538, 0.4802, 0.7237], ["Be", 0.1258, 0.9782, 0.7336], ["O", 0.784, 0.8148, 0.5022], ["O", 0.4001, 0.0831, 0.7215], ["Be", 0.7692, 0.8775, 0.5446], ["O", 0.1395, 0.6011, 0.4863], ["O", 0.6228, 0.0892, 0.4852], ["Be", 0.0928, 0.2728, 0.6002], ["O", 0.9673, 0.6732, 0.8423], ["O", 0.3671, 0.9629, 0.8793], ["O", 0.8379, 0.8281, 0.5888], ["O", 0.3792, 0.1468, 0.9403], ["Be", 0.7341, 0.5331, 0.619], ["Be", 0.9717, 0.0544, 0.666], ["O", 0.5385, 0.0665, 0.6521], ["Be", 0.5019, 0.9421, 0.8885], ["Be", 0.9366, 0.4593, 0.5742], ["Be", 0.3437, 0.1586, 0.846], ["O", 0.5284, 0.533, 0.7263], ["O", 0.556, 0.2696, 0.9468], ["O", 0.3722, 0.1582, 0.794], ["O", 0.7473, 0.6094, 0.8861], ["O", 0.7261, 0.0059, 0.8453], ["Be", 0.0064, 0.3521, 0.9208], ["O", 0.7529, 0.5999, 0.7379], ["O", 0.0993, 0.8247, 0.5935], ["O", 0.5629, 0.8434, 0.858], ["Be", 0.6565, 0.3976, 0.8284], ["Be", 0.4787, 0.0761, 0.7646], ["Be", 0.2133, 0.6201, 0.532], ["O", 0.0986, 0.7441, 0.95], ["Be", 0.9292, 0.0989, 0.9064], ["O", 0.5192, 0.8397, 0.618], ["O", 0.3599, 0.7879, 0.8183], ["Be", 0.876, 0.9118, 0.9184], ["Be", 0.2124, 0.4894, 0.6207], ["O", 0.3317, 0.1455, 0.6331], ["Be", 0.463, 0.3149, 0.682], ["O", 0.9816, 0.3239, 0.8122], ["Be", 0.8157, 0.4346, 0.7034], ["Be", 0.6672, 0.0277, 0.7978], ["O", 0.4485, 0.9374, 0.5059], ["Be", 0.902, 0.3317, 0.8552], ["O", 0.944, 0.0008, 0.6177], ["O", 0.7417, 0.4396, 0.9494], ["Be", 0.4576, 0.4797, 0.8814], ["Be", 0.8653, 0.8389, 0.7838], ["O", 0.1388, 0.5878, 0.8802], ["Be", 0.5234, 0.4882, 0.7782], ["O", 0.6752, 0.4571, 0.5779], ["O", 0.1594, 0.1115, 0.7442], ["Be", 0.974, 0.5909, 0.6458], ["O", 0.7658, 0.763, 0.813], ["Be", 0.6528, 0.5507, 0.7054], ["Be", 0.2972, 0.1315, 0.7504], ["O", 0.5568, 0.3529, 0.7902], ["O", 0.6667, 0.6552, 0.9768], ["O", 0.6258, 0.6164, 0.4856], ["Be", 0.0219, 0.6626, 0.7867], ["Be", 0.248, 0.7869, 0.7821], ["O", 0.9426, 0.7447, 0.748], ["O", 0.9392, 0.5139, 0.6922], ["O", 0.3287, 0.3141, 0.697], ["O", 0.2185, 0.9647, 0.9455], ["Be", 0.8296, 0.7072, 0.8562], ["Be", 0.0579, 0.2061, 0.7479], ["O", 0.2952, 0.7425, 0.6077], ["O", 0.1111, 0.1456, 0.9853], ["O", 0.3275, 0.5389, 0.6465], ["Be", 0.8923, 0.6063, 0.7357], ["O", 0.9395, 0.7495, 0.6559], ["O", 0.9792, 0.9775, 0.8928], ["O", 0.9669, 0.4746, 0.5235], ["O", 0.475, 0.4647, 0.5199], ["Be", 0.8216, 0.7104, 0.6187], ["O", 0.4713, 0.2064, 0.8614], ["O", 0.5901, 0.4303, 0.881], ["O", 0.3073, 0.9613, 0.5778], ["O", 0.7948, 0.3234, 0.7374], ["O", 0.93, 0.4512, 0.8899], ["Be", 0.0673, 0.4102, 0.7906], ["Be", 0.4998, 0.8396, 0.8112], ["O", 0.7736, 0.3207, 0.8309], ["O", 0.4972, 0.6177, 0.5869], ["O", 0.294, 0.7442, 0.9091], ["Be", 0.4106, 0.6559, 0.8295], ["Be", 0.1182, 0.706, 0.8485], ["O", 0.708, 0.46, 0.6689], ["O", 0.7257, 0.0024, 0.5638], ["O", 0.894, 0.8683, 0.9719], ["Be", 0.5773, 0.8544, 0.7432], ["O", 0.1434, 0.1239, 0.4841], ["Be", 0.5018, 0.1615, 0.9094], ["Be", 0.7097, 0.3229, 0.5754], ["Be", 0.3398, 0.4276, 0.5349], ["O", 0.108, 0.5904, 0.6289], ["O", 0.878, 0.5625, 0.6065], ["O", 0.5031, 0.3057, 0.6308], ["Be", 0.3929, 0.0501, 0.6718], ["O", 0.7099, 0.2379, 0.5342], ["Be", 0.1906, 0.6412, 0.9271], ["Be", 0.4592, 0.6477, 0.7449], ["Be", 0.226, 0.3805, 0.72], ["O", 0.5572, 0.7361, 0.7694], ["O", 0.7886, 0.8179, 0.896], ["Be", 0.5573, 0.515, 0.5621], ["O", 0.149, 0.8433, 0.8628], ["Be", 0.685, 0.6589, 0.7827], ["O", 0.9865, 0.0008, 0.5285], ["Be", 0.2861, 0.274, 0.6481], ["Be", 0.6323, 0.3736, 0.9271], ["O", 0.1917, 0.3482, 0.6231], ["O", 0.9737, 0.2224, 0.8914], ["O", 0.2187, 0.5318, 0.9581], ["O", 0.9727, 0.3419, 0.9706], ["O", 0.6932, 0.6688, 0.63], ["Be", 0.8816, 0.2602, 0.63], ["O", 0.0956, 0.3413, 0.7362], ["Be", 0.3095, 0.838, 0.7069], ["O", 0.9416, 0.1908, 0.6714], ["Be", 0.2073, 0.4539, 0.8639], ["O", 0.8917, 0.6469, 0.9444], ["Be", 0.6245, 0.5706, 0.8647], ["Be", 0.0388, 0.9274, 0.8505], ["O", 0.8053, 0.0486, 0.9333], ["O", 0.495, 0.7869, 0.9485], ["Be", 0.7629, 0.7014, 0.9286], ["Be", 0.2307, 0.8386, 0.5689], ["Be", 0.8189, 0.9688, 0.598], ["Be", 0.6401, 0.3368, 0.651], ["Be", 0.0032, 0.5629, 0.8737], ["O", 0.357, 0.7075, 0.7154], ["O", 0.19, 0.4447, 0.8118], ["O", 0.3926, 0.5667, 0.7906], ["O", 0.5362, 0.9491, 0.7794], ["O", 0.1231, 0.1344, 0.5906], ["Be", 0.0258, 0.0459, 0.5749], ["O", 0.635, 0.5469, 0.812], ["Be", 0.566, 0.9268, 0.6538], ["Be", 0.7304, 0.9764, 0.7162], ["Be", 0.5724, 0.7126, 0.6115], ["Be", 0.1582, 0.7149, 0.6168], ["Be", 0.8595, 0.2927, 0.787], ["Be", 0.8291, 0.5194, 0.9186], ["O", 0.9732, 0.9301, 0.8041], ["Be", 0.1834, 0.8402, 0.9254], ["O", 0.2739, 0.5298, 0.5633], ["O", 0.2792, 0.3175, 0.5175], ["O", 0.7425, 0.2668, 0.6231], ["Be", 0.2968, 0.8485, 0.8641], ["Be", 0.3641, 0.612, 0.6024], ["O", 0.2123, 0.521, 0.7258], ["O", 0.4796, 0.6226, 0.8752], ["Be", 0.8485, 0.1911, 0.7138], ["O", 0.1446, 0.3552, 0.9035], ["Be", 0.3776, 0.8537, 0.6217], ["Be", 0.3035, 0.5897, 0.6926], ["Be", 0.625, 0.1446, 0.6808], ["O", 0.219, 0.8775, 0.7445], ["Be", 0.9021, 0.028, 0.7789], ["Be", 0.4786, 0.167, 0.6134], ["O", 0.2228, 0.1395, 0.8725], ["Be", 0.7032, 0.8617, 0.8527], ["O", 0.9631, 0.3301, 0.596], ["O", 0.5044, 0.1098, 0.5656], ["Be", 0.4296, 0.7187, 0.912], ["O", 0.9243, 0.1551, 0.7598], ["Be", 0.5048, 0.2278, 0.8115], ["Be", 0.6371, 0.2754, 0.7524], ["Be", 0.9684, 0.8157, 0.7016], ["O", 0.7467, 0.099, 0.6968], ["O", 0.6343, 0.889, 0.6982], ["O", 0.6075, 0.1491, 0.7788], ["O", 0.3389, 0.3584, 0.9758], ["O", 0.3446, 0.9167, 0.6671], ["O", 0.2477, 0.7559, 0.5244], ["Be", 0.2491, 0.079, 0.5987], ["Be", 0.6999, 0.043, 0.8949], ["O", 0.5872, 0.2706, 0.702], ["Be", 0.2912, 0.0547, 0.9117], ["O", 0.1639, 0.6813, 0.7961], ["Be", 0.6373, 0.1036, 0.5445], ["Be", 0.2614, 0.4078, 0.9306], ["O", 0.995, 0.5333, 0.7691], ["O", 0.5752, 0.04, 0.9126], ["Be", 0.9723, 0.844, 0.6124]]}, "definitions": "The barrier for holes is the channel's valence edge less the insulator's, and that for electrons is the insulator's conduction edge less the channel's. By our own rule, the glass's valence edge passes over one filled level for every 20 anions, which in oxides usually puts it 0.2 to 0.7 eV under the highest, and with nitrogen can put it further. Its conduction edge passes over up to as many empty levels that are spread over fewer than ten atoms.", "run_times": ["r²SCAN and HSE06 on the channel's crystal in our DFT code (8 atoms): 40 s on 16 vCPUs (AMD EPYC).", "melt, quench and vibrations of the glass with PET-MAD, 6 runs (152 atoms): 3,662 to 5,825 s each on 4 vCPUs (AMD EPYC).", "r²SCAN relaxation of the glass in our DFT code, 6 runs (152 atoms): 61 to 230 s each on 16 vCPUs (AMD EPYC, Intel Xeon).", "levels of the glass in our DFT code, once with HSE06 and twice with dielectric-dependent PBE0, 6 runs (152 atoms): 126 to 235 s each on 16 vCPUs (AMD EPYC, Intel Xeon).", "melt and quench of the insulator on the channel with PET-MAD, 10 runs (280 atoms): 759 to 4,358 s each on 16 vCPUs (AMD EPYC, Intel Xeon).", "r²SCAN relaxation of the stack in our DFT code, 10 runs (280 atoms): 106 to 469 s each on 16 vCPUs (AMD EPYC, Intel Xeon)."]}